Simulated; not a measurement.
{"formula": "SrMn2B6", "space_group": "Immm", "property": "plasma frequency and Fermi velocity", "method": {"name": "r²SCAN", "program": "The DFT code and BoltzTraP2 26.3.1", "known_error": "In our tests on 28 metals, its plasma frequencies missed the measured ones by 13% in the median and were mostly too high, most of all in the magnets Fe and FeSn, at 1.7 and 2.6 times the measured."}, "notes": ["BoltzTraP2 interpolated the bands from 224 irreducible k-points. The sums over the Fermi surface are at 300 K, without spin–orbit coupling. The plasma frequency is Drude's, unscreened. All electrons are taken to have one mean free path λ, which isn't calculated. Correlations that make electrons heavier are left out.", "These are the figures of the magnetic order that is given, and can change much with that order.", "The remaining notes are on the crystal's structure and ground state.", "r²SCAN can give a metal moments that are too large, or that the real one lacks, and can choose the wrong order."], "structure": {"cell": {"a": 3.095, "b": 6.717, "c": 8.337}, "sites": [["Sr", "2a", 0, 0, 0], ["Mn", "4j", 0.5, 0, 0.3418], ["B", "4h", 0, 0.1326, 0.5], ["B", "8l", 0, 0.2292, 0.3009]], "relaxed_in": "r²SCAN", "starting_structure": "a calculated one from the Open Quantum Materials Database"}, "values": {"plasma_frequency_eV": 3.0, "rms_fermi_velocity_1e5_m_per_s": 4.21, "resistivity_times_mean_free_path_1e-16_ohm_m2": 23.9, "lowest_plasma_frequency_eV": 2.44, "highest_plasma_frequency_eV": 3.87, "resistivity_times_mean_free_path_along_best_axis_1e-16_ohm_m2": 14.9, "resistivity_times_mean_free_path_along_worst_axis_1e-16_ohm_m2": 34.2}, "ground_state": {"method": "r²SCAN", "program": "dft", "energy_above_hull_meV_per_atom": 83, "magnetic_order": "antiferromagnetic"}, "notes_on_the_results": {"notes": ["The plasma frequency is 3.87 eV along a, 2.45 along c and 2.44 along b, with a root mean square of 3.00. On their own k-mesh, these sums have 0.19 states per eV and atom at the Fermi level.", "The resistivity times λ is 14.9 × 10⁻¹⁶ Ω m² along a, 34.1 along b and 34.2 along c, with a harmonic mean of 23.9."]}, "run_times": {"this_property": ["r²SCAN single point with band energies, 3 runs (18 atoms, 520 k-points, spin-polarised): from 17 s (bands at 84 k-points) to 52 s (bands at 320 k-points) on 16 vCPUs, summing to 95 s.", "BoltzTraP2, band interpolation and Boltzmann transport, 2 runs (18 atoms, 10 bands): 4 s (84 irreducible k-points) and 5 s (224 irreducible k-points) on 4 vCPUs (Intel Xeon).", "Together these used 26 vCPU-minutes."]}}